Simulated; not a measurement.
{"formula": "In3GaN4", "space_group": "Cm", "property": "point defect", "of": {"defect": "N on In's site", "site": ["In", "2a", 0, 0, 0]}, "method": {"name": "HSE06 supercell at one k-point, with the atoms relaxed from where r²SCAN left them after a search in PBEsol, and corrected for its size, with r²SCAN's changes of energy in a larger supercell of 144 atoms", "program": "VASP 6.6.1, with our DFT code for the band gap and the permittivities, and pydefect 0.10.1 for the correction", "known_error": "This sort of defect wasn't checked systematically, but donors' levels deeper than 0.1 eV were 0.3 eV from measured ones on average, and anion vacancies' 0.5 eV; those tests had no larger supercell and no relaxation in the hybrid."}, "notes": ["Only the nearest neighbours are listed, so longer bonds may be left out. An element's sites are numbered in the order in which the structure lists them."], "caution": "Some of these results are doubtful; see the notes after them.", "structure": {"cell": {"a": 12.681, "b": 3.449, "c": 5.992, "beta": 117.93}, "sites": [["In", "2a", 0, 0, 0], ["In", "2a", 0.2441, 0, 0.9068], ["In", "2a", 0.4888, 0, 0.4893], ["Ga", "2a", 0.7457, 0, 0.4176], ["N", "2a", 0.1947, 0, 0.2137], ["N", "2a", 0.4337, 0, 0.0975], ["N", "2a", 0.6827, 0, 0.6624], ["N", "2a", 0.9213, 0, 0.5933]], "relaxed_in": "r²SCAN", "starting_structure": "an ordered model of a disordered alloy, made by putting other elements into a structure from the Materials Project or the Crystallography Open Database and relaxing it with the learned potential PET-OMat"}, "values": {"host_band_gap_eV": 1.02, "stable_charges": [2, 1, 0], "further_charges_may_be_stable": true, "transition_levels": [{"charges": "+2/+1", "above_valence_band_eV": 1.0, "below_conduction_band_eV": 0.02}, {"charges": "+1/0", "above_valence_band_eV": null, "below_conduction_band_eV": null}]}, "ground_state": {"method": "r²SCAN", "program": "our DFT code", "energy_above_hull_meV_per_atom": 47, "magnetic_order": "none"}, "notes_on_the_results": {"notes": ["Charges from +2 to 0 were calculated, in a supercell of 72 atoms whose images lie 10.3 Å apart. There, at one mean-value k-point, away from Γ, VASP relaxed 52 defect structures with PBEsol, and then, with r²SCAN, the best at each charge that the defect held. A relaxation stops, often at its first step in the second functional, once it is predicted to gain under 4 meV more in the first or 8 meV in the second, and that gain is counted. One that runs out of steps may have up to 50 meV left. The size correction (after Kumagai and Oba) uses a static permittivity of 11.9 to 13.2 by axis, from our DFT code's perturbation theory with r²SCAN. That functional gives this crystal a direct gap of only 0.33 eV, so the permittivity is a rough one, from a coarse k-mesh that avoids the points of high symmetry. Each of three sites of In had its own search through the charges. The numbers here are for the site In1, on which the defect costs least in PBEsol at a charge of +2.", "VASP then relaxed the perfect cell and three of the defect's structures in HSE06, on the same lattice. The perfect cell's atoms moved by up to 0.01 Å, which gained 0.01 eV, and the defect's structures were given the same moves beforehand. The valence-band top is the perfect cell's highest level, moved by r²SCAN's step from its k-point to the true top. The gap of 1.02 eV is HSE06's by our DFT code on r²SCAN's structure, plus the 0.01 eV by which relaxing widened it at the cell's k-point.", "With r²SCAN, VASP also relaxed the states that are stable or nearly so in a larger supercell, of 144 atoms whose images lie 13.2 Å apart, and corrected them likewise. That changed their energies by −0.12 eV at +2 and −0.13 eV at +1. HSE06 wasn't run in that cell, and its energies at those charges are given the same changes.", "As the Fermi level rises through the gap, the defect's charge seems to go from +2 to +1, then 0. (+2/+1) lies 1.00 eV above the valence-band top and 0.02 eV below the conduction-band bottom. (+1/0) isn't settled: at a charge of 0, a further electron may well be held like the one before it, but this method can't show by how much. It isn't known whether the defect can turn negative.", "Counting from the valence-band top, the study from r²SCAN's energies, in HSE06's gap of 1.01 eV on r²SCAN's structure, has (+2/+1) at 0.98 eV; (+1/0) not settled.", "At a charge of +2, it has 3 N at 1.36 Å, where In had 4 N at 2.11 to 2.18 Å (of which 1 N is now 3.30 Å away), and lies 0.7 Å off the site. At a charge of +1, with one unpaired electron and 50% of the atoms' spin on one N, it has 3 N at 1.41 Å, where In had 4 N at 2.11 to 2.18 Å (of which 1 N is now 3.23 Å away), and lies 0.6 Å off the site.", "The defect's own relaxation in HSE06 gained 0.05 eV at +2, 0.01 eV at +1 and 0.03 eV at 0.", "Not every starting structure settled in the search for a distortion that traps an electron at a charge of +2, so a lower state at a charge of +1 may have been missed.", "The levels on the other sites are only for information, and are from r²SCAN's energies in the first supercell, counted from HSE06's valence-band top. On In2 it costs 0.39 eV more in mid-gap, and has (+2/+1) shallow, about 0.028 eV from the conduction-band bottom by a hydrogen-like model; (+1/0) shallow, under 0.01 eV from the conduction-band bottom by a hydrogen-like model. On In3 it costs 0.50 eV more in mid-gap, and has (+2/+1) at 0.88 eV; (+1/0) not settled. So a lower state on another site may have been missed.", "These further numbers aren't settled. By HSE06's own states, at +2, +1 and 0, (+1/0) lies 0.68 eV inside the conduction band.", "The study in r²SCAN has these doubts, which the hybrid hasn't tested. A separate search, for the crystal's doping limits, found this defect lower in the first supercell, with a formation energy at the valence-band top of 3.57 eV at a charge of +3, though perhaps on another site. So a stable charge or a level may be missing or wrong here.", "The remaining notes are on the crystal's structure and ground state.", "Another structure of this formula, one from the Materials Project in space group P6_3mc, lies 26 meV per atom below the crystal.", "In r²SCAN, a gap as narrow as this crystal's is often half the real one, or less."]}, "run_times": {"this_property": ["Our DFT code, r²SCAN single point (8 atoms, 80 k-points): 6 s on 4 vCPUs (Intel Xeon 6975P-C).", "Our DFT code, HSE06 single point with band energies (8 atoms, 135 k-points, bands at 1 k-point): 65 s on 16 vCPUs (AMD EPYC).", "Our DFT code, r²SCAN single point with band energies (8 atoms, 225 k-points, bands at 4 k-points): 16 s on 4 vCPUs (Intel Xeon).", "Our DFT code, r²SCAN DFPT permittivity and Born charges with their ground state (8 atoms, 80 k-points): 64 s on 16 vCPUs (AMD EPYC).", "Our DFT code, r²SCAN DFPT Γ-point phonons with their ground state (8 atoms, 80 k-points): 5.4 min on 16 vCPUs (AMD EPYC).", "pydefect, finite-size charge corrections, 39 runs: 2 to 4 s each on 4 vCPUs, summing to 92 s.", "Its runs, timed or not, include those on the perfect crystal, and the semilocal search for the defect's structures."]}}